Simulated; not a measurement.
{"formula": "NaRhO2", "space_group": "R-3m", "property": "point defect", "of": {"defect": "O vacancy"}, "method": {"name": "r²SCAN supercell at one k-point, searched from several starting structures in PBEsol, corrected for its size, and set against HSE06's band edges", "program": "VASP 6.6.1, with our DFT code for the band edges and the permittivity, and pydefect 0.10.1 for the correction", "known_error": "Seven anion vacancies' levels were 0.6 eV from measured ones on average; formation energies were 0.5 eV off for Schottky and Frenkel pairs, nearly all in halides, and a like calculation of neutral oxygen vacancies was 0.8 eV off."}, "notes": ["Charges from +2 to −2 were calculated, in a supercell of 80 atoms whose images lie 10.3 Å apart. There, at one mean-value k-point, away from Γ, VASP relaxed eleven defect structures with PBEsol, and then, with r²SCAN, the best at each charge that the defect held. A relaxation stops, often at its first step in the second functional, once it is predicted to gain under 4 meV more in the first or 8 meV in the second, and that gain is counted. One that runs out of steps may have up to 50 meV left. The size correction (after Kumagai and Oba) uses a static permittivity of 6.0 to 11.0 by axis.", "The remaining notes are on the crystal's structure and ground state.", "In our tests on compounds of Rh, Ir, Pd, Pt or Au with oxygen or a halogen, the gap in r²SCAN was typically 30 to 50% narrower than HSE06's, which may itself be too wide."], "structure": {"cell": {"a": 3.116, "c": 15.318}, "sites": [["Na", "3a", 0, 0, 0], ["Rh", "3b", 0, 0, 0.5], ["O", "6c", 0, 0, 0.2337]], "relaxed_in": "r²SCAN", "starting_structure": "a measured one from the Crystallography Open Database"}, "values": {"host_band_gap_eV": 3.22, "stable_charges": [0, -1, -2], "transition_levels": [{"charges": "0/-1", "above_valence_band_eV": 2.43, "below_conduction_band_eV": 0.79}, {"charges": "-1/-2", "above_valence_band_eV": 2.87, "below_conduction_band_eV": 0.35}], "formation_energy_with_fermi_level_at_valence_band_top_eV": {"0": 1.02, "-1": 3.45, "-2": 6.32}, "formation_energy_with_fermi_level_in_mid_gap_eV": 1.02, "growth_for_these_energies": {"favours_the_defect": "most", "chemical_potentials_from_elements_at_0_K_eV": {"O": -2.25}, "in_equilibrium_with": ["elemental Rh", "solid Na₂O from the Materials Project"]}, "opposite_growth": {"chemical_potentials_from_elements_at_0_K_eV": {"O": -1.1}, "in_equilibrium_with": ["O₂ gas at 1000 K and 1 bar"], "adds_to_formation_energy_eV": 1.15}, "unpaired_electrons": {"0": 0, "-1": 1, "-2": 2}, "capture_of_a_carrier": {"charge_before": -1, "captures": "hole", "zero_phonon_line_eV": 2.43, "relaxation_energy_eV": 0.44, "mean_phonon_energy_meV": 48, "huang_rhys_factor": 9.3, "classical_barrier_to_nonradiative_capture_eV": 2.24, "emission_peak_if_radiative_eV": 1.99, "emission_width_at_300_K_eV": 0.4}}, "ground_state": {"method": "r²SCAN", "program": "our DFT code", "energy_above_hull_meV_per_atom": 0, "magnetic_order": "none"}, "notes_on_the_results": {"notes": ["Aligned by the mean electrostatic potential, HSE06's valence-band top lies 1.01 eV below r²SCAN's, and its conduction-band bottom 0.52 eV above r²SCAN's, whose gap is 1.69 eV with the supercell's settings. Unless it is said below, a deep level stays put while those edges move, so its depth changes by that edge's shift.", "At a charge of 0, its 3 nearest Rh (at first 2.07 Å away) move about 0.1 Å inwards, and its 3 nearest Na (at first 2.36 Å away) move about 0.05 Å outwards. At a charge of −1, with one unpaired electron and 73% of the atoms' spin on two Rh, its 3 nearest Rh (at first 2.07 Å away) move about 0.1 Å inwards, and its 3 nearest Na (at first 2.36 Å away) move by under 0.05 Å on average. At a charge of −2, with two unpaired electrons and 83% of the atoms' spin on three Rh, its 3 nearest Rh (at first 2.07 Å away) move about 0.15 Å inwards, and its 3 nearest Na (at first 2.36 Å away) move by under 0.05 Å on average.", "At a charge of −1 the defect can capture a hole from the valence-band top, which frees 2.43 eV. The atoms then move, by 1.4 amu^½ Å in mass-weighted distance, and give 0.44 eV to phonons, so the emission peaks at 1.99 eV. Of that relaxation, 0.12 eV is the correction for the cell's size, mostly for the ions' polarisation beyond it. The motion and its forces are only those within the cell. By the forces that set off that motion, the phonons' mean energy is 48 meV, and so the Huang–Rhys factor is 9.3. That makes the band 0.34 eV wide at half its height in the cold, and 0.40 eV at 300 K. The two states' parabolas cross 2.2 eV up, which is the classical barrier to capture without light. Any error in HSE06's gap passes into these energies. Stiff modes rule the phonons' mean energy, so the Huang–Rhys factor is a lower bound. In our tests in GaN, this method's emission peaks were 0.15 to 0.9 eV too low.", "O₂ is taken as no richer than at 1000 K and 1 bar, and all else is at 0 K. With the Fermi level less than 0.06 eV below the conduction-band bottom its energy is below zero, so it would form until it had pushed the Fermi level back.", "The level (−1/−2) lies inside r²SCAN's own conduction band, and would leave the gap if it moved with that edge to HSE06's. Each charge's spin was chosen at a k-point that splits degenerate levels, and in PBEsol unless another came close there, so a higher one may be the true one. In such a compound of Rh, HSE06's gap may be too wide as well as too narrow, and the levels' depths err with it. The edges' error also passes into the formation energies of charged states, and of those with a shallow or localised carrier."]}, "run_times": {"this_property": ["Our DFT code, r²SCAN single point (4 atoms, 256 k-points): 4 s on 4 vCPUs (Intel Xeon).", "Our DFT code, HSE06 single point with band energies (4 atoms, 256 k-points, bands at 3 k-points): 19 s on 16 vCPUs (Intel Xeon).", "Our DFT code, r²SCAN single point with band energies (4 atoms, 500 k-points, bands at 4 k-points): 5 s on 4 vCPUs (Intel Xeon).", "Our DFT code, r²SCAN DFPT Γ-point phonons, permittivity and Born charges with their ground state (4 atoms, 432 k-points, further k-points of its own for the field's response): 22 s on 4 vCPUs (AMD EPYC).", "pydefect, finite-size charge corrections, 12 runs: 2 to 3 s each on 4 vCPUs (AMD EPYC), summing to 29 s.", "Its runs, timed or not, include those on the perfect crystal, and any on an element, but not those behind its hull of competing phases."]}}